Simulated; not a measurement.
{"material": "amorphous Ge₂₇Se₂₆Te₂₆S₂₁", "nominal_atomic_percent": {"Ge": 27.0, "S": 21.0, "Se": 26.0, "Te": 26.0}, "how_its_cells_were_made": "A learned potential (a NEP) cooled 6 melts of about 100 atoms (starting temperature 1200 K) at 0.7 K/ps, under 0.3 GPa, and another, PET-MAD, annealed them. VASP, in r²SCAN+rVV10 without spin, then relaxed each glass's atoms and volume at 0 K. The melts were cooled under a load, which was chosen to bring six trial glasses near their measured densities. So fast a quench leaves more disorder than a real glass has, and the composition may really crystallise or unmix.", "cell": "Number 2 of 6. One cell's values scatter about the glass's.", "atoms_in_the_cell": {"Ge": 27, "S": 21, "Se": 26, "Te": 26}, "structure": {"method": "A learned potential's quench, last relaxed in r²SCAN+rVV10 by our DFT code.", "cubic_cell_side_angstrom": 14.599, "positions_angstrom": {"Ge": [[8.51, 5.21, 9.84], [12.52, 3.74, 13.58], [1.59, 5.7, 9.34], [10.6, 7.6, 4.71], [3.24, 14.26, 13.43], [9.74, 7.47, 7.54], [9.84, 8.06, 1.41], [0.17, 3.45, 10.72], [13.76, 1.53, 7.74], [10.16, 1.32, 6.92], [6.45, 7.7, 8.61], [6.96, 1.76, 14.14], [12.75, 14.37, 4.98], [13.29, 10.98, 11.03], [2.5, 1.04, 6.52], [6.54, 1.32, 6.46], [11.14, 10.4, 13.84], [0.9, 8.44, 11.9], [5.94, 10.95, 6.76], [9.84, 11.77, 10.92], [8.17, 13.35, 8.29], [9.67, 3.46, 12.49], [3.22, 12.14, 7.38], [7.87, 10.77, 0.58], [7.99, 13.58, 13.23], [1.79, 12.07, 12.02], [11.14, 4.85, 2.41]], "S": [[2.34, 3.81, 10.29], [6.89, 11.64, 13.38], [8.03, 8.56, 0.19], [10.03, 13.49, 12.31], [8.38, 8.86, 8.62], [8.92, 6.51, 5.67], [1.08, 13.6, 13.48], [9.9, 9.2, 3.33], [4.86, 11.31, 8.72], [0.51, 12.02, 10.21], [7.8, 11.97, 10.02], [6.31, 14.56, 8.22], [0.03, 3.29, 12.95], [14.01, 5.33, 9.74], [12.19, 6.29, 3.82], [13.49, 8.77, 10.96], [9.34, 5.91, 1.64], [0.92, 2.61, 6.93], [3.84, 12.9, 11.73], [13.54, 14.03, 7.07], [1.94, 10.08, 13.01]], "Se": [[10.06, 0.04, 8.9], [13.01, 11.74, 13.27], [11.53, 8.7, 6.57], [9.86, 9.68, 12.0], [4.56, 12.36, 5.41], [13.82, 1.39, 10.11], [10.02, 11.7, 0.93], [6.87, 5.39, 8.15], [13.15, 4.53, 1.13], [2.42, 7.78, 10.18], [2.37, 5.89, 7.11], [11.19, 5.32, 12.45], [6.54, 0.5, 12.15], [2.6, 14.2, 8.41], [11.93, 2.9, 7.02], [7.78, 3.94, 13.83], [10.34, 14.38, 5.09], [11.15, 1.85, 13.44], [10.63, 5.91, 9.02], [8.34, 0.17, 0.65], [8.89, 2.93, 10.32], [4.89, 2.43, 0.6], [8.05, 6.75, 11.62], [8.37, 2.84, 6.76], [11.7, 11.75, 9.45], [11.9, 8.42, 0.3]], "Te": [[12.58, 12.18, 3.66], [0.26, 11.84, 2.16], [1.24, 10.48, 6.96], [4.45, 2.82, 6.7], [5.65, 7.45, 11.15], [5.28, 8.41, 6.38], [0.3, 6.96, 13.89], [5.07, 7.4, 2.96], [4.77, 7.21, 0.12], [6.34, 11.03, 2.68], [2.65, 5.57, 14.27], [1.83, 14.09, 4.47], [13.39, 2.08, 3.89], [7.32, 2.94, 3.07], [4.24, 13.97, 1.21], [0.1, 6.13, 5.95], [2.44, 9.24, 4.8], [8.37, 11.83, 6.21], [3.5, 2.23, 13.06], [10.24, 2.54, 3.13], [3.84, 5.11, 3.8], [1.18, 5.56, 3.4], [4.02, 11.18, 1.26], [6.75, 0.44, 4.0], [0.57, 9.18, 2.79], [1.1, 1.2, 2.5]]}}, "density": {"method": "The volume that VASP's r²SCAN+rVV10 gave after the learned potential's quench.", "known_error": "It was about 4% under the measured density in 32 chalcogenide glasses and films.", "g_per_cm3": 4.27}, "thermal_conductivity": {"method": "Calculated by the harmonic theory of Allen and Feldman, in r²SCAN+rVV10 without spin, by our plane-wave PAW DFT code. That relaxed the cell's atoms again at its volume, to 0.003 eV/Å, and found its force constants by perturbation theory, at 300 eV and Γ. They were interpolated to 4×4×4 wavevectors, with the long-ranged forces of the Born charges. A mode's diffusivity sums its couplings to the others by the heat flux, and we gave that sum's delta function a Gaussian's standard deviation of 0.44 meV, which is four spacings of the lower half of the modes. The modes have Bose–Einstein statistics, and the structure is frozen at every temperature. Anharmonicity, the long free paths of sound waves, any electrons' heat and a film's interfaces are left out.", "known_error": "It usually reads low, and it failed its check on changes. For about 35 chalcogenide glasses and films at room temperature, it gave a median of about 0.75 of the measured value, and 0.6 to 1.15 for eight in ten. Most bulk selenides read about 0.7, as did Ge₂Sb₂Te₅, the best-measured film, while one laboratory's films and two Te-rich glasses mostly read high. It followed the changes among bulk Ge–Ga–Se glasses, but among like tellurides it did worse than assuming none. Other temperatures are unchecked, and many such glasses soften or crystallise below 600 K.", "at_300_k_w_per_m_k": 0.138, "along_x_y_and_z_at_300_k_w_per_m_k": [0.141, 0.135, 0.137], "by_temperature_w_per_m_k": {"100 K": 0.124, "150 K": 0.131, "200 K": 0.135, "250 K": 0.137, "300 K": 0.138, "400 K": 0.139, "500 K": 0.14, "600 K": 0.14}}, "dielectric_response": {"method": "Perturbation theory in r²SCAN+rVV10 by our DFT code, on one shifted k-point, with the ions' part from the harmonic modes at Γ. One soft mode can dominate that part in a cell.", "known_error": "These weren't checked against measurements, and defect levels in a quenched cell's gap can inflate them. In 99 chalcogenide cells the electronic constant was a median 6% above that of a method in VASP, and the static one 9%. In this cell, the program warned that the k-points may be too few for this response.", "electronic_dielectric_constant": 7.66, "static_dielectric_constant": 10.5, "mean_born_charges_e": {"Ge": 2.55, "S": -1.59, "Se": -1.21, "Te": -0.15}}, "run_times": ["r²SCAN+rVV10 relaxation, perturbation theory with a field and Allen–Feldman sums in our DFT code (100 atoms): 958 s on 16 vCPUs (AMD EPYC)."]}